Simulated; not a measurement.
{"formula": "BaSn3O4", "space_group": "P-62c", "property": "Pockels effect", "method": {"name": "r²SCAN perturbation theory for χ⁽²⁾, the Raman tensors, the Born charges and the vibrations at Γ, in a clamped cell at 0 K and at low optical frequency", "program": "The DFT code, with our own scripts for combining those by Veithen, Gonze and Ghosez's formula", "known_error": "In our tests on ten bulk crystals with gaps over 1.5 eV in r²SCAN, a main entry was typically 16% from the measured one and 0.6 to 1.3 times it, but three or four times off against films of AlN and GaN, and other entries were rougher."}, "notes": ["r is in Voigt's notation, with x along a and z along c. Symmetry gives the entries that aren't listed, and all change sign in the inverted crystal.", "Each largest value is over all polarisations of the light and directions of the field. The field's sense, which isn't given, is the one that makes r positive, and its parts' signs follow that.", "A field E changes the refractive index n by −n³rE/2.", "The values leave out spin–orbit coupling.", "The remaining notes are on the crystal's structure and ground state.", "The gap in r²SCAN is typically 20 to 30% too narrow, by our tests."], "values": {"largest_r_pm_per_V": 2.25, "largest_n3r_pm_per_V": 28.1, "largest_n3r_over_the_permittivity_along_the_field_pm_per_V": 2.37, "of_the_largest_r": {"light_polarised": "along a", "field": "along a", "electrons_part_pm_per_V": -0.21, "ions_part_pm_per_V": 2.47, "clamped_permittivity_along_the_field": 11.9, "vibrations_that_give_most": [{"frequency_cm-1": 269, "part_pm_per_V": 0.86, "kinetic_energy": "93% on O"}, {"frequency_cm-1": 447, "part_pm_per_V": 0.73, "kinetic_energy": "93% on O"}, {"frequency_cm-1": 150, "part_pm_per_V": 0.42, "kinetic_energy": "87% on Sn"}]}, "r_pm_per_V": {"r11": -2.25}, "electrons_parts_pm_per_V": {"r11": 0.21}, "ions_parts_pm_per_V": {"r11": -2.47}, "refractive_indices_for_light_polarised": {"across c": 2.32, "along c": 2.394}}, "structure": {"cell": {"a": 7.706, "c": 6.069}, "sites": [["Ba", "2c", "1/3", "2/3", 0.25], ["Sn", "6h", 0.3464, 0.162, 0.25], ["O", "2d", "2/3", "1/3", 0.25], ["O", "6g", 0.3832, 0, 0]], "relaxed_in": "r²SCAN", "starting_structure": "a calculated one, made by putting other elements into a structure from the Materials Project or the Crystallography Open Database and relaxing it with the learned potential PET-OMat"}, "ground_state": {"method": "r²SCAN", "program": "dft", "energy_above_hull_meV_per_atom": 33, "magnetic_order": "none"}, "notes_on_the_results": {"notes": ["The electrons' response keeps r²SCAN's own gap, which is about 2.2 eV on its k-mesh, though a mesh can miss the band edges. The cell is clamped, as above its acoustic resonances, so the part that a piezoelectric strain adds is left out.", "The product n³r is largest for about the same light and field as r.", "The ratio of n³r to the clamped permittivity along the field is largest for about the same light and field as r."]}, "run_times": {"this_property": ["r²SCAN DFPT Raman tensors and χ⁽²⁾ with their ground state (16 atoms, 36 k-points, further k-points of its own for the field's response): 4.0 min on 16 vCPUs (AMD EPYC).", "r²SCAN DFPT Γ-point phonons, permittivity and Born charges with their ground state (16 atoms, 80 k-points, further k-points of its own for the field's response): 66 s on 16 vCPUs (AMD EPYC).", "Together these used 82 vCPU-minutes."]}}